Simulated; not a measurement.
{"formula": "Y2ScRhGa3Si2", "space_group": "Amm2", "property": "optical response and colour of a metal", "method": {"name": "r²SCAN", "program": "dft", "known_error": "In our tests on 21 metals, its reflectance near 633 nm missed the measured one by 4 percentage points in the median, but by 19 to 28 in copper, TiN and AuAl₂, and in an earlier test by 38 in VN."}, "notes": ["The spectrum is that of independent particles, without local fields or spin–orbit coupling. The free electrons' damping isn't calculated, but taken as 0.1 eV. The transitions between bands are smeared by 0.1 eV, and their lifetimes, which would smooth peaks and dips, are left out.", "A reflectance is a flat surface's at normal incidence, and the colour is that of its mirror reflection in daylight. They and ε are means over polarisations. The film is free-standing and has that mean ε, and the sunlight is AM1.5G. The sphere is far smaller than the wavelength, and a value for a range is a mean over photon energy. The dip is the lowest clear local minimum from 390 to 750 nm, and its place is only rough.", "The lowest plasmon is taken as the first energy at which ε₁ rises through zero with an ε₂ under 2, or under 5 if that zero is sharp. The strongest peak of energy loss can lie far higher. Over 8 eV ε₁ often grazes zero, so the plasmon can be many eV wide, and another zero could have counted. Its energy hasn't been tested against measurement."], "values": {"unscreened_plasma_energy_of_free_electrons_eV": 2.85, "least_unscreened_plasma_energy_over_polarisations_eV": 2.7, "polarisation_of_plasmon_and_onset": "along a", "lowest_plasmon_eV": 15.25, "interband_onset_eV": null, "reflectance_percent": {"450 nm": 53, "550 nm": 47, "633 nm": 51, "650 nm": 52}, "permittivity_at_633_nm": {"ε1": 8.8, "ε2": 22}, "dip_in_reflectance": {"wavelength_nm": 550, "reflectance_percent": 47}, "interband_ε2": {"0.5 eV": 26, "0.75 eV": 13, "1 eV": 16, "1.25 eV": 19, "1.5 eV": 22, "2 eV": 21, "3 eV": 19, "5 eV": 9.6}, "colour_CIELAB": {"L*": 75, "a*": 4, "b*": -4, "C*": 6}, "sunlight_absorbed_by_an_opaque_piece_percent": 49, "daylight_through_a_10_nm_film_percent": 22, "width_of_hyperbolic_range_eV": 0.0, "absorption_of_a_small_sphere_in_water_um2_per_um3": {"400 to 700 nm": 10, "700 to 1350 nm": 3.4}, "mean_interband_ε2_from_800_to_2500_nm": 18}, "structure": {"cell": {"a": 4.151, "b": 11.634, "c": 6.823}, "sites": [["Y", "4d", 0, 0.207, 0], ["Sc", "2a", 0, 0, 0.3803], ["Rh", "2a", 0, 0, 0.7765], ["Ga", "2b", 0.5, 0, 0.0292], ["Ga", "4e", 0.5, 0.1191, 0.668], ["Si", "4e", 0.5, 0.1604, 0.2919]], "relaxed_in": "r²SCAN", "starting_structure": "a calculated one from the Open Quantum Materials Database"}, "ground_state": {"method": "r²SCAN", "program": "dft", "energy_above_hull_meV_per_atom": 72, "magnetic_order": "none"}, "notes_on_the_results": {"notes": ["The free electrons' plasma energy is 2.85 eV (3.1 along a, 2.7 along b and 2.7 along c). The plasmon is given for light polarised along a, where the crystal conducts best. That polarisation's ε₁ first rises through zero at 0.68 eV, but with an ε₂ of 12 that is too damped to count as a plasmon. The lowest zero that is sharp, or has little loss, is the plasmon at 15.25 eV.", "Up to 8 eV, the mean ε₂ of the transitions between bands has local peaks of 26 at 1.7 eV and 25 at 2.6 eV. For light polarised along a, the ε₂ of the transitions between bands is already over 1 at 0.3 eV, the lowest energy that is looked at, so no onset is given. A clear window, in which it stays under 1 just above the plasmon, is looked for only where the plasmon lies under 5 eV.", "At 633 nm, depending on the polarisation, it reflects 54% along a, 48% along b and 52% along c, a contrast of 6 points.", "The absorption of a small sphere of it in water has no strong, clear peak between 0.5 and 5 eV, but rises to 54 μm² per μm³ by 5 eV. The sphere's plasmon needs ε₁ near −3.5 and a small ε₂.", "From 2.79 eV to 3.22 eV, ε₁ is negative for one polarisation and positive for another, and that is the widest of several such stretches. But to count as hyperbolic it has to be larger in size than ε₂ in both, and no such range is 0.05 eV wide. Within that stretch it comes nearest at 2.92 eV, where ε is 5.5 + 17i along a, 1.5 + 22i along b and −1.9 + 24i along c."]}, "run_times": {"this_property": ["r²SCAN single point with independent-particle optics (9 atoms, 360 k-points, 180-point k-mesh for the optics, 119 bands, k·p interpolation between the k-points): 88 s on 4 vCPUs (AMD EPYC)."]}}